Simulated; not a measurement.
{"formula": "MoTe2O7", "space_group": "P2_1/c", "property": "infrared spectrum", "method": {"name": "r²SCAN, from the harmonic vibrations at Γ and the Born charges", "program": "dft", "known_error": "In our tests of r²SCAN on 200 measured infrared and Raman lines of 41 crystals, half of the frequencies were within 1.6% and nine in ten within 7%, soft ones worst, but no intensity was compared with a measurement."}, "notes": ["By symmetry, the optical modes are 30Ag + 30Bg, seen in Raman spectra alone; and 29Au + 28Bu, seen in infrared spectra alone.", "Only a few kinds of bond are examined in naming a mode's motion, so it may also stretch others.", "The lines are at their harmonic, transverse frequencies. Stability away from Γ wasn't calculated. Intensities are areas, averaged over directions and for a mole of the formula as it's written. A relative one has the largest as 100, and is null where symmetry forbids the line. Brackets give the direction of the field that is absorbed. Only the main shares of the kinetic energy are given.", "The values leave out spin–orbit coupling.", "The remaining notes are on the crystal's structure and ground state.", "In a wide-gap oxide of Ti, V, Nb, Ta, Mo or W, the gap in r²SCAN is typically 0 to 15% below the measured edge of absorption, by our tests."], "structure": {"cell": {"a": 4.32, "b": 8.768, "c": 15.916, "beta": 95.76}, "sites": [["Mo", "4e", 0.1236, 0.1348, 0.0679], ["Te", "4e", 0.1597, 0.5379, 0.7747], ["Te", "4e", 0.3007, 0.7008, 0.1096], ["O", "4e", 0.0302, 0.6053, 0.55], ["O", "4e", 0.0333, 0.1742, 0.5635], ["O", "4e", 0.0604, 0.1016, 0.1845], ["O", "4e", 0.0939, 0.1461, 0.356], ["O", "4e", 0.4212, 0.6579, 0.6945], ["O", "4e", 0.4267, 0.5256, 0.1898], ["O", "4e", 0.4808, 0.6267, 0.4322]], "relaxed_in": "r²SCAN", "starting_structure": "a measured one from the Crystallography Open Database"}, "values": {"infrared_active_lines": 57, "strongest_line_cm-1": 605, "its_intensity_km_per_mol": 1236, "total_intensity_km_per_mol": 10207, "highest_polar_longitudinal_frequency_cm-1": 950, "lines": [{"frequency_cm-1": 40, "symmetry": "Bg", "relative_intensity": null, "raman_active": true, "kinetic_energy": "Te 81%, O 18%"}, {"frequency_cm-1": 51, "symmetry": "Ag", "relative_intensity": null, "raman_active": true, "kinetic_energy": "Te 76%, O 19%"}, {"frequency_cm-1": 57, "symmetry": "Au (∥ b)", "relative_intensity": 0, "raman_active": false, "kinetic_energy": "Mo 41%, Te 30%, O 29%"}, {"frequency_cm-1": 60, "symmetry": "Ag", "relative_intensity": null, "raman_active": true, "kinetic_energy": "Te 76%, O 17%"}, {"frequency_cm-1": 62, "symmetry": "Au (∥ b)", "relative_intensity": 0, "raman_active": false, "kinetic_energy": "Te 58%, O 23%, Mo 20%"}, {"frequency_cm-1": 66, "symmetry": "Ag", "relative_intensity": null, "raman_active": true, "kinetic_energy": "Te 56%, Mo 27%, O 17%"}, {"frequency_cm-1": 67, "symmetry": "Bu (⊥ b)", "relative_intensity": 2, "raman_active": false, "kinetic_energy": "Mo 45%, O 33%, Te 22%"}, {"frequency_cm-1": 71, "symmetry": "Bg", "relative_intensity": null, "raman_active": true, "kinetic_energy": "Te 36%, Mo 34%, O 29%"}, {"frequency_cm-1": 73, "symmetry": "Bu (⊥ b)", "relative_intensity": 0, "raman_active": false, "kinetic_energy": "Te 36%, O 32%, Mo 32%"}, {"frequency_cm-1": 77, "symmetry": "Bg", "relative_intensity": null, "raman_active": true, "kinetic_energy": "Te 79%, O 16%"}, {"frequency_cm-1": 78, "symmetry": "Au (∥ b)", "relative_intensity": 0, "raman_active": false, "kinetic_energy": "Mo 36%, Te 34%, O 30%"}, {"frequency_cm-1": 98, "symmetry": "Ag", "relative_intensity": null, "raman_active": true, "kinetic_energy": "Mo 53%, O 38%"}, {"frequency_cm-1": 99, "symmetry": "Bg", "relative_intensity": null, "raman_active": true, "kinetic_energy": "Mo 46%, O 36%, Te 17%"}, {"frequency_cm-1": 105, "symmetry": "Bu (⊥ b)", "relative_intensity": 14, "raman_active": false, "kinetic_energy": "Te 53%, O 30%, Mo 17%"}, {"frequency_cm-1": 111, "symmetry": "Au (∥ b)", "relative_intensity": 4, "raman_active": false, "kinetic_energy": "Te 50%, Mo 25%, O 25%"}, {"frequency_cm-1": 112, "symmetry": "Bg", "relative_intensity": null, "raman_active": true, "kinetic_energy": "O 45%, Te 45%"}, {"frequency_cm-1": 125, "symmetry": "Bu (⊥ b)", "relative_intensity": 2, "raman_active": false, "kinetic_energy": "Te 51%, O 35%"}, {"frequency_cm-1": 137, "symmetry": "Ag", "relative_intensity": null, "raman_active": true, "kinetic_energy": "Te 47%, O 45%"}, {"frequency_cm-1": 142, "symmetry": "Au (∥ b)", "relative_intensity": 5, "raman_active": false, "kinetic_energy": "Te 55%, O 40%"}, {"frequency_cm-1": 144, "symmetry": "Ag", "relative_intensity": null, "raman_active": true, "kinetic_energy": "Te 45%, O 44%"}, {"frequency_cm-1": 147, "symmetry": "Au (∥ b)", "relative_intensity": 2, "raman_active": false, "kinetic_energy": "O 50%, Te 39%"}, {"frequency_cm-1": 151, "symmetry": "Ag", "relative_intensity": null, "raman_active": true, "kinetic_energy": "Te 65%, O 30%"}, {"frequency_cm-1": 151, "symmetry": "Bg", "relative_intensity": null, "raman_active": true, "kinetic_energy": "O 41%, Te 31%, Mo 28%"}, {"frequency_cm-1": 153, "symmetry": "Au (∥ b)", "relative_intensity": 0, "raman_active": false, "kinetic_energy": "Te 69%, O 26%"}, {"frequency_cm-1": 161, "symmetry": "Bu (⊥ b)", "relative_intensity": 20, "raman_active": false, "kinetic_energy": "Te 72%, O 26%"}, {"frequency_cm-1": 166, "symmetry": "Bg", "relative_intensity": null, "raman_active": true, "kinetic_energy": "Te 73%, O 22%"}, {"frequency_cm-1": 167, "symmetry": "Ag", "relative_intensity": null, "raman_active": true, "kinetic_energy": "O 48%, Mo 35%, Te 17%"}, {"frequency_cm-1": 167, "symmetry": "Bu (⊥ b)", "relative_intensity": 6, "raman_active": false, "kinetic_energy": "Te 47%, O 47%"}, {"frequency_cm-1": 170, "symmetry": "Bu (⊥ b)", "relative_intensity": 7, "raman_active": false, "kinetic_energy": "O 61%, Te 27%"}, {"frequency_cm-1": 173, "symmetry": "Bg", "relative_intensity": null, "raman_active": true, "kinetic_energy": "O 59%, Te 32%"}, {"frequency_cm-1": 173, "symmetry": "Ag", "relative_intensity": null, "raman_active": true, "kinetic_energy": "Te 70%, O 28%"}, {"frequency_cm-1": 178, "symmetry": "Au (∥ b)", "relative_intensity": 0, "raman_active": false, "kinetic_energy": "Te 68%, O 29%"}, {"frequency_cm-1": 183, "symmetry": "Bg", "relative_intensity": null, "raman_active": true, "kinetic_energy": "O 45%, Te 36%, Mo 19%"}, {"frequency_cm-1": 196, "symmetry": "Bu (⊥ b)", "relative_intensity": 3, "raman_active": false, "kinetic_energy": "O 53%, Te 45%"}, {"frequency_cm-1": 198, "symmetry": "Bg", "relative_intensity": null, "raman_active": true, "kinetic_energy": "O 75%, Te 25%"}, {"frequency_cm-1": 207, "symmetry": "Au (∥ b)", "relative_intensity": 0, "raman_active": false, "kinetic_energy": "O 80%, Te 16%"}, {"frequency_cm-1": 217, "symmetry": "Bu (⊥ b)", "relative_intensity": 17, "raman_active": false, "kinetic_energy": "O 81%"}, {"frequency_cm-1": 219, "symmetry": "Bg", "relative_intensity": null, "raman_active": true, "kinetic_energy": "O 83%"}, {"frequency_cm-1": 221, "symmetry": "Ag", "relative_intensity": null, "raman_active": true, "kinetic_energy": "O 81%"}, {"frequency_cm-1": 224, "symmetry": "Ag", "relative_intensity": null, "raman_active": true, "kinetic_energy": "O 74%, Mo 18%"}, {"frequency_cm-1": 228, "symmetry": "Au (∥ b)", "relative_intensity": 1, "raman_active": false, "kinetic_energy": "O 80%"}, {"frequency_cm-1": 229, "symmetry": "Au (∥ b)", "relative_intensity": 4, "raman_active": false, "kinetic_energy": "O 95%"}, {"frequency_cm-1": 229, "symmetry": "Bg", "relative_intensity": null, "raman_active": true, "kinetic_energy": "O 72%, Mo 17%"}, {"frequency_cm-1": 230, "symmetry": "Ag", "relative_intensity": null, "raman_active": true, "kinetic_energy": "O 82%, Te 16%"}, {"frequency_cm-1": 232, "symmetry": "Bu (⊥ b)", "relative_intensity": 0, "raman_active": false, "kinetic_energy": "O 94%"}, {"frequency_cm-1": 235, "symmetry": "Bu (⊥ b)", "relative_intensity": 23, "raman_active": false, "kinetic_energy": "O 69%, Te 29%"}, {"frequency_cm-1": 247, "symmetry": "Ag", "relative_intensity": null, "raman_active": true, "kinetic_energy": "O 81%"}, {"frequency_cm-1": 247, "symmetry": "Bu (⊥ b)", "relative_intensity": 7, "raman_active": false, "kinetic_energy": "O 86%"}, {"frequency_cm-1": 248, "symmetry": "Bg", "relative_intensity": null, "raman_active": true, "kinetic_energy": "O 71%, Te 25%"}, {"frequency_cm-1": 251, "symmetry": "Au (∥ b)", "relative_intensity": 0, "raman_active": false, "kinetic_energy": "O 77%, Te 19%"}, {"frequency_cm-1": 262, "symmetry": "Au (∥ b)", "relative_intensity": 3, "raman_active": false, "kinetic_energy": "O 76%, Te 21%"}, {"frequency_cm-1": 265, "symmetry": "Ag", "relative_intensity": null, "raman_active": true, "kinetic_energy": "O 77%, Te 16%"}, {"frequency_cm-1": 266, "symmetry": "Bg", "relative_intensity": null, "raman_active": true, "kinetic_energy": "O 83%"}, {"frequency_cm-1": 266, "symmetry": "Ag", "relative_intensity": null, "raman_active": true, "kinetic_energy": "O 86%"}, {"frequency_cm-1": 276, "symmetry": "Bg", "relative_intensity": null, "raman_active": true, "kinetic_energy": "O 83%"}, {"frequency_cm-1": 293, "symmetry": "Au (∥ b)", "relative_intensity": 41, "raman_active": false, "kinetic_energy": "O 83%"}, {"frequency_cm-1": 298, "symmetry": "Bu (⊥ b)", "relative_intensity": 30, "raman_active": false, "kinetic_energy": "O 73%, Mo 19%"}, {"frequency_cm-1": 305, "symmetry": "Bu (⊥ b)", "relative_intensity": 30, "raman_active": false, "kinetic_energy": "O 95%"}, {"frequency_cm-1": 307, "symmetry": "Au (∥ b)", "relative_intensity": 13, "raman_active": false, "kinetic_energy": "O 91%"}, {"frequency_cm-1": 311, "symmetry": "Ag", "relative_intensity": null, "raman_active": true, "kinetic_energy": "O 89%"}, {"frequency_cm-1": 335, "symmetry": "Bg", "relative_intensity": null, "raman_active": true, "kinetic_energy": "O 70%, Mo 21%"}, {"frequency_cm-1": 336, "symmetry": "Au (∥ b)", "relative_intensity": 1, "raman_active": false, "kinetic_energy": "O 93%"}, {"frequency_cm-1": 338, "symmetry": "Bu (⊥ b)", "relative_intensity": 2, "raman_active": false, "kinetic_energy": "O 91%"}, {"frequency_cm-1": 344, "symmetry": "Ag", "relative_intensity": null, "raman_active": true, "kinetic_energy": "O 77%, Mo 21%"}, {"frequency_cm-1": 346, "symmetry": "Au (∥ b)", "relative_intensity": 44, "raman_active": false, "kinetic_energy": "O 89%"}, {"frequency_cm-1": 355, "symmetry": "Ag", "relative_intensity": null, "raman_active": true, "kinetic_energy": "O 90%"}, {"frequency_cm-1": 356, "symmetry": "Bg", "relative_intensity": null, "raman_active": true, "kinetic_energy": "O 91%"}, {"frequency_cm-1": 366, "symmetry": "Bu (⊥ b)", "relative_intensity": 18, "raman_active": false, "kinetic_energy": "O 88%"}, {"frequency_cm-1": 367, "symmetry": "Bg", "relative_intensity": null, "raman_active": true, "kinetic_energy": "O 80%, Mo 18%"}, {"frequency_cm-1": 369, "symmetry": "Au (∥ b)", "relative_intensity": 3, "raman_active": false, "kinetic_energy": "O 82%, Mo 17%"}, {"frequency_cm-1": 370, "symmetry": "Ag", "relative_intensity": null, "raman_active": true, "kinetic_energy": "O 75%, Mo 24%"}, {"frequency_cm-1": 378, "symmetry": "Bu (⊥ b)", "relative_intensity": 9, "raman_active": false, "kinetic_energy": "O 86%"}, {"frequency_cm-1": 382, "symmetry": "Bu (⊥ b)", "relative_intensity": 10, "raman_active": false, "kinetic_energy": "O 82%"}, {"frequency_cm-1": 385, "symmetry": "Bg", "relative_intensity": null, "raman_active": true, "kinetic_energy": "O 86%"}, {"frequency_cm-1": 399, "symmetry": "Au (∥ b)", "relative_intensity": 9, "raman_active": false, "kinetic_energy": "O 89%"}, {"frequency_cm-1": 422, "symmetry": "Ag", "relative_intensity": null, "raman_active": true, "kinetic_energy": "O 84%"}, {"frequency_cm-1": 427, "symmetry": "Bg", "relative_intensity": null, "raman_active": true, "kinetic_energy": "O 79%"}, {"frequency_cm-1": 435, "symmetry": "Au (∥ b)", "relative_intensity": 3, "raman_active": false, "kinetic_energy": "O 86%"}, {"frequency_cm-1": 435, "symmetry": "Ag", "relative_intensity": null, "raman_active": true, "kinetic_energy": "O 85%"}, {"frequency_cm-1": 436, "symmetry": "Bu (⊥ b)", "relative_intensity": 16, "raman_active": false, "kinetic_energy": "O 70%, Mo 17%"}, {"frequency_cm-1": 440, "symmetry": "Bu (⊥ b)", "relative_intensity": 39, "raman_active": false, "kinetic_energy": "O 85%"}, {"frequency_cm-1": 441, "symmetry": "Bg", "relative_intensity": null, "raman_active": true, "kinetic_energy": "O 82%"}, {"frequency_cm-1": 452, "symmetry": "Au (∥ b)", "relative_intensity": 5, "raman_active": false, "kinetic_energy": "O 79%"}, {"frequency_cm-1": 455, "symmetry": "Ag", "relative_intensity": null, "raman_active": true, "kinetic_energy": "O 86%"}, {"frequency_cm-1": 492, "symmetry": "Au (∥ b)", "relative_intensity": 12, "raman_active": false, "kinetic_energy": "O 90%"}, {"frequency_cm-1": 508, "symmetry": "Bg", "relative_intensity": null, "raman_active": true, "kinetic_energy": "O 93%"}, {"frequency_cm-1": 533, "symmetry": "Bu (⊥ b)", "relative_intensity": 28, "raman_active": false, "kinetic_energy": "O 93%"}, {"frequency_cm-1": 540, "symmetry": "Ag", "relative_intensity": null, "raman_active": true, "kinetic_energy": "O 99%"}, {"frequency_cm-1": 544, "symmetry": "Bg", "relative_intensity": null, "raman_active": true, "kinetic_energy": "O 98%"}, {"frequency_cm-1": 605, "symmetry": "Ag", "relative_intensity": null, "raman_active": true, "kinetic_energy": "O 94%", "motion": "stretches Mo–O"}, {"frequency_cm-1": 605, "symmetry": "Bu (⊥ b)", "relative_intensity": 100, "raman_active": false, "kinetic_energy": "O 92%", "motion": "stretches Mo–O"}, {"frequency_cm-1": 607, "symmetry": "Bg", "relative_intensity": null, "raman_active": true, "kinetic_energy": "O 94%"}, {"frequency_cm-1": 613, "symmetry": "Au (∥ b)", "relative_intensity": 1, "raman_active": false, "kinetic_energy": "O 96%"}, {"frequency_cm-1": 613, "symmetry": "Ag", "relative_intensity": null, "raman_active": true, "kinetic_energy": "O 96%"}, {"frequency_cm-1": 623, "symmetry": "Bu (⊥ b)", "relative_intensity": 62, "raman_active": false, "kinetic_energy": "O 96%"}, {"frequency_cm-1": 628, "symmetry": "Bg", "relative_intensity": null, "raman_active": true, "kinetic_energy": "O 95%"}, {"frequency_cm-1": 675, "symmetry": "Au (∥ b)", "relative_intensity": 4, "raman_active": false, "kinetic_energy": "O 91%"}, {"frequency_cm-1": 678, "symmetry": "Ag", "relative_intensity": null, "raman_active": true, "kinetic_energy": "O 94%"}, {"frequency_cm-1": 680, "symmetry": "Au (∥ b)", "relative_intensity": 24, "raman_active": false, "kinetic_energy": "O 90%"}, {"frequency_cm-1": 720, "symmetry": "Bg", "relative_intensity": null, "raman_active": true, "kinetic_energy": "O 93%"}, {"frequency_cm-1": 722, "symmetry": "Bu (⊥ b)", "relative_intensity": 8, "raman_active": false, "kinetic_energy": "O 92%"}, {"frequency_cm-1": 735, "symmetry": "Ag", "relative_intensity": null, "raman_active": true, "kinetic_energy": "O 94%", "motion": "stretches Mo–O"}, {"frequency_cm-1": 757, "symmetry": "Bu (⊥ b)", "relative_intensity": 11, "raman_active": false, "kinetic_energy": "O 93%"}, {"frequency_cm-1": 758, "symmetry": "Au (∥ b)", "relative_intensity": 28, "raman_active": false, "kinetic_energy": "O 92%", "motion": "stretches Mo–O"}, {"frequency_cm-1": 761, "symmetry": "Bg", "relative_intensity": null, "raman_active": true, "kinetic_energy": "O 94%"}, {"frequency_cm-1": 817, "symmetry": "Ag", "relative_intensity": null, "raman_active": true, "kinetic_energy": "O 93%"}, {"frequency_cm-1": 817, "symmetry": "Au (∥ b)", "relative_intensity": 8, "raman_active": false, "kinetic_energy": "O 92%"}, {"frequency_cm-1": 820, "symmetry": "Bu (⊥ b)", "relative_intensity": 44, "raman_active": false, "kinetic_energy": "O 94%"}, {"frequency_cm-1": 863, "symmetry": "Bg", "relative_intensity": null, "raman_active": true, "kinetic_energy": "O 92%", "motion": "stretches Mo–O"}, {"frequency_cm-1": 876, "symmetry": "Au (∥ b)", "relative_intensity": 18, "raman_active": false, "kinetic_energy": "O 83%, Mo 17%", "motion": "stretches Mo–O"}, {"frequency_cm-1": 877, "symmetry": "Bu (⊥ b)", "relative_intensity": 57, "raman_active": false, "kinetic_energy": "O 83%, Mo 17%", "motion": "stretches Mo–O"}, {"frequency_cm-1": 887, "symmetry": "Ag", "relative_intensity": null, "raman_active": true, "kinetic_energy": "O 84%, Mo 16%", "motion": "stretches Mo–O"}, {"frequency_cm-1": 889, "symmetry": "Bg", "relative_intensity": null, "raman_active": true, "kinetic_energy": "O 84%, Mo 15%", "motion": "stretches Mo–O"}, {"frequency_cm-1": 930, "symmetry": "Bu (⊥ b)", "relative_intensity": 11, "raman_active": false, "kinetic_energy": "O 92%", "motion": "stretches Mo–O"}, {"frequency_cm-1": 931, "symmetry": "Au (∥ b)", "relative_intensity": 14, "raman_active": false, "kinetic_energy": "O 92%", "motion": "stretches Mo–O"}, {"frequency_cm-1": 942, "symmetry": "Bg", "relative_intensity": null, "raman_active": true, "kinetic_energy": "O 90%", "motion": "stretches Mo–O"}, {"frequency_cm-1": 943, "symmetry": "Ag", "relative_intensity": null, "raman_active": true, "kinetic_energy": "O 91%", "motion": "stretches Mo–O"}]}, "ground_state": {"method": "r²SCAN", "program": "dft", "energy_above_hull_meV_per_atom": 0, "magnetic_order": "none"}, "notes_on_the_results": {"notes": ["The Born charges, as means over directions and each element's atoms, are 5.15 for Mo, 4.73 for Te and −2.09 for O. A line's dipole needn't follow from the mean Born charges, since their principal values run from 4.03 to 6.46 for Mo, from 3.00 to 6.84 for Te and from −4.71 to −0.47 for O."]}, "run_times": {"this_property": ["r²SCAN DFPT Γ-point phonons, permittivity and Born charges with their ground state (40 atoms, 16 k-points, further k-points of its own for the field's response): 2.9 min on 16 vCPUs (AMD EPYC)."]}}